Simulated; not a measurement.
{"formula": "CaZnO2", "space_group": "P3_121", "property": "piezoelectric response", "method": {"name": "r²SCAN, from the Berry phases and stresses of strained cells, the Born charges and the vibrations at Γ, at 0 K", "program": "dft", "known_error": "In our tests of r²SCAN on three crystals like wurtzite, d₃₃ was 2 to 20% from the measured one, and a soft crystal's coefficients, or those whose electrons' and atoms' parts largely cancel, can be much further off."}, "notes": ["The coefficients are the independent ones of one domain, in Voigt's notation, with x along a and y in the plane of a and b. e is for a held strain, and d for a free crystal. Both change sign in the inverted crystal.", "The remaining notes are on the crystal's structure and ground state.", "The gap in r²SCAN is typically 20 to 30% too narrow, by our tests."], "caution": "The crystal's structure or ground state is in some doubt; see the notes after the results.", "values": {"largest_longitudinal_e_C_per_m2": null, "largest_longitudinal_d_pC_per_N": null, "largest_shear_d_pC_per_N": null, "size_of_hydrostatic_d_pC_per_N": null, "largest_longitudinal_g_mV_m_per_N": null, "largest_thickness_coupling_k2_percent": null, "largest_shear_thickness_coupling_k2_percent": null, "largest_clamped_film_e31f_C_per_m2": null, "largest_harvesting_figure_GPa": null, "e_C_per_m2": null, "d_pC_per_N": null}, "structure": {"cell": {"a": 5.466, "c": 6.373}, "sites": [["Ca", "3a", 0.355, 0, "1/3"], ["Zn", "3b", 0.395, 0, "5/6"], ["O", "6c", 0.0662, 0.6669, 0.9332]], "relaxed_in": "r²SCAN", "starting_structure": "a calculated one from the Alexandria database"}, "ground_state": {"method": "r²SCAN", "program": "dft", "energy_above_hull_meV_per_atom": 92, "magnetic_order": "none"}, "notes_on_the_results": {"notes": ["No reliable coefficients were found. With the atoms free, the lowest eigenvalue of the elastic constants, which counts a shear's constant twice, is −39.2 GPa. That rests on the vibration at 24 cm⁻¹, a small error in which would change it greatly, so the calculation can't tell whether the crystal is mechanically stable. The lowest eigenvalue belongs to a strain in the proportions ε₅ = −0.3, ε₆ = 1, with x along a and y in the plane of a and b. What the strained cells gave in r²SCAN follows. Those numbers are for a cell that is held in this shape, and don't count as results. Elastic constants, with the atoms free and no field: C₁₁ = 126, C₁₂ = 158, C₁₃ = 77.8, C₃₃ = 152, C₄₄ = 28.1 and C₁₄ = 12.8 GPa. Piezoelectric stress coefficients, with x along a and y in the plane of a and b: e₁₁ = 5.31 and e₁₄ = −0.56 C/m².", "The remaining notes are on the crystal's structure and ground state.", "Another structure of this formula, one built by analogy with a form of SrZnO₂, in space group Pnma, lies 58 meV per atom below the crystal."]}, "run_times": {"this_property": ["r²SCAN DFPT Γ-point phonons, permittivity and Born charges with their ground state (12 atoms, 5×5×5 k-mesh, further k-points of its own for the field's response): 44 s on 16 vCPUs (Intel Xeon).", "r²SCAN single point with Berry-phase polarisation, 5 runs (12 atoms, 100 k-points): 7 to 25 s each on 4 vCPUs, summing to 75 s.", "Together these used 17 vCPU-minutes."]}}